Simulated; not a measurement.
{"formula": "C12H8F2N2O2", "space_group": "P-1", "property": "Bader charges", "method": {"name": "r²SCAN+rVV10, with Bader's analysis of the density", "program": "our DFT code", "known_error": "In our tests on over 100 crystals, our DFT code's and VASP's mean charges of an element differed by 0.01 e in the median, and by about 0.3 e at most, in perchlorates, where our DFT code's match a calculation with all the electrons."}, "notes": ["Sites are numbered by element in the order of the structure's list, and are given only where an element's atoms differ by 0.05 e or more.", "A Bader charge is not an oxidation state: in a salt it's usually smaller, and in an alloy it also counts how the atoms share the space.", "Our own script averages the atoms' charges, and gives any maximum of the density on a bond between two like atoms of a non-metal or metalloid to those atoms.", "The remaining notes are on the crystal's structure and ground state.", "In a crystal of molecules, the gap in r²SCAN+rVV10 was typically 35 to 45% narrower than by G₀W₀ in our tests."], "structure": {"cell": {"a": 4.199, "b": 9.289, "c": 13.36, "alpha": 105.95, "beta": 88.82, "gamma": 96.74}, "sites": [["C", "2i", 0.0483, 0.427, 0.195], ["C", "2i", 0.0489, 0.8364, 0.892], ["C", "2i", 0.1042, 0.2792, 0.1889], ["C", "2i", 0.1502, 0.5415, 0.8753], ["C", "2i", 0.2238, 0.6927, 0.5705], ["C", "2i", 0.2427, 0.8021, 0.9632], ["C", "2i", 0.2965, 0.6549, 0.9564], ["C", "2i", 0.3031, 0.97, 0.6071], ["C", "2i", 0.3684, 0.8838, 0.2509], ["C", "2i", 0.378, 0.84, 0.6297], ["C", "2i", 0.4041, 0.1412, 0.2857], ["C", "2i", 0.4327, 0.1108, 0.666], ["H", "2i", 0.014, 0.9514, 0.8974], ["H", "2i", 0.0862, 0.4101, 0.5348], ["H", "2i", 0.1391, 0.9574, 0.5432], ["H", "2i", 0.2667, 0.7763, 0.2004], ["H", "2i", 0.3564, 0.8926, 0.026], ["H", "2i", 0.376, 0.2131, 0.6501], ["H", "2i", 0.4171, 0.3639, 0.3122], ["H", "2i", 0.4539, 0.6287, 0.0104], ["O", "2i", 0.0167, 0.6954, 0.4985], ["O", "2i", 0.2782, 0.5724, 0.5872], ["N", "2i", 0.2872, 0.0048, 0.2271], ["N", "2i", 0.3094, 0.2656, 0.2649], ["F", "2i", 0.1933, 0.5414, 0.2716], ["F", "2i", 0.2008, 0.3968, 0.8618]], "relaxed_in": "r²SCAN+rVV10", "starting_structure": "a measured one from the Crystallography Open Database"}, "values": {"mean_charges_e": {"C": 0.4, "H": 0.21, "O": -1.24, "N": -1.32, "F": -0.68}, "charges_of_unlike_sites_e": {"C1": 0.53, "C2": 0.0, "C3": 0.47, "C4": 0.51, "C5": 1.61, "C6": -0.01, "C7": 0.02, "C8": -0.02, "C9": 0.58, "C10": 0.0, "C11": 1.11, "C12": 0.0, "H1": 0.12, "H2": 0.66, "H3": 0.08, "H4": 0.09, "H5": 0.08, "H6": 0.08, "H7": 0.5, "H8": 0.09, "N1": -1.29, "N2": -1.36}, "mean_basin_volumes_Å3": {"C": 9.3, "H": 5.2, "O": 16.6, "N": 13.6, "F": 15.4}}, "ground_state": {"method": "r²SCAN+rVV10", "program": "our DFT code", "energy_above_hull_meV_per_atom": 281, "magnetic_order": "none"}, "notes_on_the_results": {"notes": ["The remaining notes are on the crystal's structure and ground state.", "Its volume ends 5% smaller than in the measured structure from which it began. The calculation leaves out thermal and zero-point expansion."]}, "run_times": {"this_property": ["Our DFT code, r²SCAN+rVV10 single point with Bader charges (52 atoms, 96 k-points): 32 s on 16 vCPUs (AMD EPYC)."]}}